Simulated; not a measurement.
{"formula": "ZnGa2Al", "space_group": "P4/mmm", "property": "plasma frequency and Fermi velocity", "method": {"name": "r²SCAN", "program": "The DFT code and BoltzTraP2 26.3.1", "known_error": "In our tests on 28 metals, its plasma frequencies missed the measured ones by 13% in the median and were mostly too high, most of all in the magnets Fe and FeSn, at 1.7 and 2.6 times the measured."}, "notes": ["BoltzTraP2 interpolated the bands from 693 irreducible k-points. The sums over the Fermi surface are at 300 K, without spin–orbit coupling. The plasma frequency is Drude's, unscreened. All electrons are taken to have one mean free path λ, which isn't calculated. Correlations that make electrons heavier are left out."], "values": {"plasma_frequency_eV": 11.84, "rms_fermi_velocity_1e5_m_per_s": 16.1, "resistivity_times_mean_free_path_1e-16_ohm_m2": 5.87, "lowest_plasma_frequency_eV": 11.35, "highest_plasma_frequency_eV": 12.08, "resistivity_times_mean_free_path_along_best_axis_1e-16_ohm_m2": 5.68, "resistivity_times_mean_free_path_along_worst_axis_1e-16_ohm_m2": 6.29}, "structure": {"cell": {"a": 4.067, "c": 3.936}, "sites": [["Zn", "1a", 0, 0, 0], ["Ga", "2e", 0, 0.5, 0.5], ["Al", "1c", 0.5, 0.5, 0]], "relaxed_in": "r²SCAN", "starting_structure": "a calculated one from the Alexandria database"}, "ground_state": {"method": "r²SCAN", "program": "dft", "energy_above_hull_meV_per_atom": 108, "magnetic_order": "none"}, "notes_on_the_results": {"notes": ["The plasma frequency is 12.08 eV in the ab plane and 11.35 along c, with a root mean square of 11.84. On their own k-mesh, these sums have 0.34 states per eV and atom at the Fermi level.", "The resistivity times λ is 5.68 × 10⁻¹⁶ Ω m² in the ab plane and 6.29 along c, with a harmonic mean of 5.87."]}, "run_times": {"this_property": ["r²SCAN single point with band energies, 5 runs (4 atoms, 640 k-points): from 6 s (bands at 115 k-points) to 10 s (bands at 693 k-points) on 4 vCPUs, summing to 35 s.", "BoltzTraP2, band interpolation and Boltzmann transport, 3 runs (4 atoms, 6 bands): from 10 s (115 irreducible k-points) to 11 s (693 irreducible k-points) on 4 vCPUs (Intel Xeon), summing to 32 s.", "Together these used 4.5 vCPU-minutes."]}}